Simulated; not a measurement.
{"formula": "BaNi5Si3", "space_group": "Cmcm", "property": "band gap", "method": {"name": "HSE06, without phonons or spin–orbit coupling", "program": "dft", "known_error": "In our tests HSE06 closed several narrow gaps, of up to 0.3 eV, and an optical one of 0.75 eV. A zero can also be false where the real crystal has a lower symmetry."}, "structure": {"cell": {"a": 3.691, "b": 11.953, "c": 11.902}, "sites": [["Ba", "4c", 0, 0.168, 0.25], ["Ni", "4a", 0, 0, 0], ["Ni", "8f", 0, 0.1944, 0.5613], ["Ni", "8f", 0, 0.4491, 0.1446], ["Si", "4c", 0, 0.8972, 0.25], ["Si", "8f", 0, 0.3828, 0.5311]], "relaxed_in": "r²SCAN", "starting_structure": "a guess, made by putting other elements into a known structure and scaling its cell"}, "values": {"band_gap_eV": 0.0}, "ground_state": {"method": "r²SCAN", "program": "dft", "energy_above_hull_meV_per_atom": 2, "band_gap_eV": 0.0, "magnetic_order": "none"}, "run_times": {"this_property": ["HSE06 single point with band energies (18 atoms, 96 k-points, bands at 7 k-points): 90 s on 16 vCPUs (AMD EPYC)."]}}